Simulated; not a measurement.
{"formula": "Fr2NaAu2", "space_group": "C2/c", "property": "electric field gradients and quadrupole couplings", "method": {"name": "r²SCAN", "program": "dft", "known_error": "These runs use's own PAW data, which differ from the ground state's."}, "notes": ["The gradients are for atoms at rest. Vzz is the tensor's principal value of largest size. A coupling is the size of eQVzz/h, for the isotope's tabulated quadrupole moment Q (Stone, IAEA, INDC(NDS)-0833, 2021).", "Spin–orbit coupling is left out, which can move the gradients at and beside Au. In our tests it moved some heavy elements' by next to nothing, and Bi's in Bi₂Se₃ by over half.", "We haven't compared a gradient at Fr with measurement, so the known error doesn't cover it.", "The remaining notes are on the crystal's structure and ground state.", "Nearly all the compounds of Fr from which the hull is built are copies of like elements' compounds, so a missing competing phase is likelier than usual."], "caution": "Some of these results are doubtful; see the notes after them.", "values": {"sites": {"Fr": {"Vzz_1e21_V_per_m2": 17.6, "asymmetry": 0.71}, "Na": {"Vzz_1e21_V_per_m2": 0.87, "asymmetry": 0.92, "isotope": "23Na", "quadrupole_coupling_size_MHz": 2.19, "highest_NQR_line_MHz": 1.24}, "Au": {"Vzz_1e21_V_per_m2": -14.8, "asymmetry": 0.62, "Vzz_axis": "towards a neighbouring Au", "isotope": "197Au", "quadrupole_coupling_size_MHz": 195, "highest_NQR_line_MHz": 104}}}, "structure": {"cell": {"a": 12.515, "b": 7.376, "c": 8.735, "beta": 101.31}, "sites": [["Fr", "8f", 0.1456, 0.1363, 0.1335], ["Na", "4e", 0, 0.5589, 0.25], ["Au", "8f", 0.1489, 0.3422, 0.5134]], "relaxed_in": "r²SCAN", "starting_structure": "a guess, made by putting other elements into another crystal's structure, with its cell estimated from like compounds, by learned potentials and a fit to DFT's volumes"}, "ground_state": {"method": "r²SCAN", "program": "dft", "energy_above_hull_meV_per_atom": 35, "magnetic_order": "none"}, "notes_on_the_results": {"notes": ["By Löwdin's projections in the DFT code, Au's d orbitals hold 9.92 electrons, and dxy + dx²−y² − (dxz + dyz)/2 − dz² is +0.01, with z along the axis of Vzz. These counts move charge from anions to cations, so they compare only between sites with like neighbours, and to about 0.03 electron. A positive imbalance makes Vzz more positive, but uneven p orbitals, which aren't counted, often outweigh it.", "The gradient at Au is less sure than the known error says. Those of linear gold(I) were 11 to 38% too small, and those of square-planar gold(III) up to 1.9 mm/s off, most of all where the measured one is near zero.", "At Fr and Na, a coarser mesh of k-points may change the gradient by up to a quarter, or by 0.04 × 10²¹ V/m² where it is small.", "Where the asymmetry is near 1, Vzz's sign and axis say little."]}, "run_times": {"this_property": ["r²SCAN single point with electric field gradients (10 atoms, 1,080 k-points): 53 s on 16 vCPUs (Intel Xeon).", "r²SCAN single point with electric field gradients on a coarser k-mesh as a check (10 atoms, 525 k-points): 49 s on 16 vCPUs (Intel Xeon).", "r²SCAN single point (10 atoms, 245 k-points): 16 s on 16 vCPUs (AMD EPYC).", "Together these used 31 vCPU-minutes."]}}